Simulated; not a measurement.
{"series": "CHCCH*, on the clean faces of conductors", "what_changes": "the face", "about": "These values are gathered from the members' own records, and the series may have further members that aren't given here. A pair of members is compared in the methods that have both. The methods disagree on it if two put it in opposite orders, each by more than any stated margin, and it's otherwise too close to tell if one is within that margin. Signs are counted likewise. A percentage is null where the mean size is within the margin. Agreement between methods doesn't show that they're right.", "quantities": [{"quantity": "the energy of 3 CH4(g) → CHCCH* + 5 H2(g), in eV", "methods_and_checks": ["Plane-wave PAW DFT. rev-vdW-DF2 made the structures and vibrations, from starts that learned potentials proposed, and r²SCAN+rVV10, optB88-vdW and RPBE are single points on those structures. optB88-vdW is close kin to rev-vdW-DF2, so their agreement shows little, and RPBE has no dispersion, so it binds large fragments too weakly. A star marks what is adsorbed. Each fragment is alone in its cell on a clean face, where a film that grows is crowded and rough. Energies are electronic, with no zero-point energy unless they say so. Against 9 binding energies of H, O and small molecules on Ru, Rh and Ir, derived from measurements, the mean absolute error was 0.33 eV (29% of the mean size) in rev-vdW-DF2, 0.49 (43%) in r²SCAN+rVV10, 0.33 (29%) in optB88-vdW and 0.29 (25%) in RPBE. In rev-vdW-DF2, all of them were too strong. RPBE's error is mostly that of NH₃ and two alkanes, which it binds too weakly or not at all. In rev-vdW-DF2, 7 differences between them of over 0.2 eV (0.61 on average) were 25% off, and 100% had the right sign. So rev-vdW-DF2 missed our pass mark (0.2 eV and 25%, with differences under 50% off and 85% right in sign). Trends between faces are barely tested. No measured case had a halogen, a precursor or a large ligand, or was on Mo or a compound."], "members": [{"member": "CoSi₂(110)", "rev-vdW-DF2": 4.03, "r²SCAN+rVV10": 4.34, "optB88-vdW": 4.0, "RPBE": 4.88}, {"member": "CoSi₂(111)", "rev-vdW-DF2": 4.24, "r²SCAN+rVV10": 4.46, "optB88-vdW": 4.26, "RPBE": 5.12}, {"member": "Cu(111)", "rev-vdW-DF2": 5.22, "r²SCAN+rVV10": 5.35, "optB88-vdW": 5.24, "RPBE": 6.24}, {"member": "HfN(100)", "rev-vdW-DF2": 3.89, "r²SCAN+rVV10": 3.97, "optB88-vdW": 3.62, "RPBE": 4.52}, {"member": "Ir(100)", "rev-vdW-DF2": 2.6, "r²SCAN+rVV10": 2.81, "optB88-vdW": 2.74, "RPBE": 3.69}, {"member": "Ir(111)", "rev-vdW-DF2": 3.01, "r²SCAN+rVV10": 3.23, "optB88-vdW": 3.17, "RPBE": 4.12}, {"member": "IrSi(011)", "rev-vdW-DF2": 4.09, "r²SCAN+rVV10": 4.43, "optB88-vdW": 4.26, "RPBE": 5.11}, {"member": "Mo(110)", "rev-vdW-DF2": 2.0, "r²SCAN+rVV10": 2.25, "optB88-vdW": 2.14, "RPBE": 3.09}, {"member": "Mo(111)", "rev-vdW-DF2": 2.31, "r²SCAN+rVV10": 2.62, "optB88-vdW": 2.44, "RPBE": 3.41}, {"member": "Mo(321)", "rev-vdW-DF2": 2.02, "r²SCAN+rVV10": 2.27, "optB88-vdW": 2.15, "RPBE": 3.13}, {"member": "NiSi(111)", "rev-vdW-DF2": 3.23, "r²SCAN+rVV10": 3.44, "optB88-vdW": 3.29, "RPBE": 4.26}, {"member": "PtSi(011)", "rev-vdW-DF2": 3.85, "r²SCAN+rVV10": 4.08, "optB88-vdW": 3.78, "RPBE": 4.53}, {"member": "Rh(100)", "rev-vdW-DF2": 2.81, "r²SCAN+rVV10": 3.04, "optB88-vdW": 2.92, "RPBE": 3.93}, {"member": "Rh(111)", "rev-vdW-DF2": 3.07, "r²SCAN+rVV10": 3.31, "optB88-vdW": 3.18, "RPBE": 4.18}, {"member": "Rh(211)", "rev-vdW-DF2": 2.69, "r²SCAN+rVV10": 2.93, "optB88-vdW": 2.81, "RPBE": 3.87}, {"member": "Ru(10-11)", "rev-vdW-DF2": 2.2, "r²SCAN+rVV10": 2.46, "optB88-vdW": 2.38, "RPBE": 3.37}, {"member": "RuAl(100)", "rev-vdW-DF2": 4.24, "r²SCAN+rVV10": 4.88, "optB88-vdW": 4.09, "RPBE": 4.9}, {"member": "RuAl(110)", "rev-vdW-DF2": 3.58, "r²SCAN+rVV10": 3.86, "optB88-vdW": 3.7, "RPBE": 4.59}, {"member": "TaSi₂(10-12)", "note": "It moves an atom of the slab by 1.07 Å, so it doesn't simply lie on the face as that was cut.", "rev-vdW-DF2": 3.07, "r²SCAN+rVV10": 3.49, "optB88-vdW": 3.05, "RPBE": 4.13}, {"member": "TiN(100)", "rev-vdW-DF2": 5.2, "r²SCAN+rVV10": 5.45, "optB88-vdW": 4.99, "RPBE": 5.96}, {"member": "W(110)", "rev-vdW-DF2": 1.76, "r²SCAN+rVV10": 1.84, "optB88-vdW": 1.96, "RPBE": 2.8}, {"member": "ε-TaN(10-11)", "rev-vdW-DF2": 2.6, "r²SCAN+rVV10": 2.94, "optB88-vdW": 2.62, "RPBE": 3.64}], "agreement": {"margin": 0.05, "all methods but RPBE": {"on_each_member's_sign": {"agree": 22, "disagree": 0}, "on_each_pair's_order": {"agree": 218, "disagree": 7, "too_close_to_tell": 6}}, "all methods": {"on_each_member's_sign": {"agree": 22, "disagree": 0}, "on_each_pair's_order": {"agree": 215, "disagree": 8, "too_close_to_tell": 8}}, "r²SCAN+rVV10 against rev-vdW-DF2": {"on_each_member's_sign": {"agree": 22, "disagree": 0}, "on_each_pair's_order": {"agree": 222, "disagree": 0, "too_close_to_tell": 9}, "mean_difference": 0.261, "mean_absolute_difference_as_percent_of_the_mean_size": 8.0, "mean_absolute_difference_in_changes_between_members_as_percent_of_their_mean_size": 10.2}, "optB88-vdW against rev-vdW-DF2": {"on_each_member's_sign": {"agree": 22, "disagree": 0}, "on_each_pair's_order": {"agree": 220, "disagree": 3, "too_close_to_tell": 8}, "mean_difference": 0.0491, "mean_absolute_difference_as_percent_of_the_mean_size": 3.6, "mean_absolute_difference_in_changes_between_members_as_percent_of_their_mean_size": 12.3}, "RPBE against rev-vdW-DF2": {"on_each_member's_sign": {"agree": 22, "disagree": 0}, "on_each_pair's_order": {"agree": 218, "disagree": 3, "too_close_to_tell": 10}, "mean_difference": 0.989, "mean_absolute_difference_as_percent_of_the_mean_size": 30.3, "mean_absolute_difference_in_changes_between_members_as_percent_of_their_mean_size": 15.7}}}]}